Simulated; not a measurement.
{"formula": "Cu2MgSiTe3S", "space_group": "Cm", "property": "point defect", "of": {"defect": "P on Si's site"}, "method": {"name": "HSE06 supercell at one k-point, with the atoms held where r²SCAN+rVV10 left them after a search in PBEsol, and corrected for its size", "program": "VASP 6.6.1, with our DFT code for the band gap and the permittivities, and pydefect 0.10.1 for the correction"}, "notes": ["Charges from +1 to −1 were calculated, in a supercell of 48 atoms whose images lie 10.9 Å apart. There, at one mean-value k-point, away from Γ, VASP relaxed eleven defect structures with PBEsol, and then, with r²SCAN+rVV10, the best at each charge that the defect held. A relaxation stops, often at its first step in the second functional, once it is predicted to gain under 4 meV more in the first or 8 meV in the second, and that gain is counted. One that runs out of steps may have up to 50 meV left. The size correction (after Kumagai and Oba) uses a static permittivity of 9.8 to 10.7 by axis.", "Only the nearest neighbours are listed, so longer bonds may be left out.", "The remaining notes are on the crystal's structure and ground state.", "r²SCAN+rVV10 puts Cu's and Ag's filled d levels too high, so such a compound's gap is typically 0.6 to 1.1 eV too narrow, and can close."], "values": {"host_band_gap_eV": 1.72, "stable_charges": [1, 0, -1], "transition_levels": [{"charges": "+1/0", "above_valence_band_eV": 0.85, "below_conduction_band_eV": 0.87}, {"charges": "0/-1", "above_valence_band_eV": 1.09, "below_conduction_band_eV": 0.63}]}, "structure": {"cell": {"a": 8.384, "b": 8.391, "c": 6.968, "beta": 125.8}, "sites": [["Cu", "4b", 0, 0.225, 0], ["Mg", "2a", 0.4545, 0, 0.4455], ["Si", "2a", 0.0048, 0, 0.4664], ["Te", "2a", 0.6314, 0, 0.2041], ["Te", "4b", 0.1253, 0.2365, 0.7413], ["S", "2a", 0.0916, 0, 0.2256]], "relaxed_in": "r²SCAN+rVV10", "starting_structure": "a calculated one from the Open Quantum Materials Database"}, "ground_state": {"method": "r²SCAN+rVV10", "program": "our DFT code", "energy_above_hull_meV_per_atom": 87, "magnetic_order": "none"}, "notes_on_the_results": {"notes": ["VASP then ran HSE06 on three of the defect's structures and on the perfect cell, with the atoms held. Those are the states that were stable in r²SCAN or might become so, and the hybrid hasn't tested any other charge. The valence-band top is the perfect cell's highest level, moved by r²SCAN's step from its k-point to the true top, and the gap of 1.7 eV is HSE06's by our DFT code. These values leave out spin–orbit coupling, which narrows the ground state's gap by 0.08 eV.", "As the Fermi level rises through the gap, the defect's charge goes from +1 to 0, then −1. (+1/0) lies 0.85 eV above the valence-band top and 0.87 eV below the conduction-band bottom. (0/−1) lies 1.09 eV above the valence-band top and 0.63 eV below the conduction-band bottom.", "Counting from the valence-band top, the study from r²SCAN+rVV10's energies, in the same gap, has (+1/0) at 0.79 eV; (0/−1) at 1.09 eV.", "At a charge of +1, it has 1 S at 2.17 Å and 3 Te at 2.53 to 2.56 Å, where Si had 1 S at 2.18 Å and 3 Te at 2.53 Å. At a charge of 0, with one unpaired electron and 71% of the atoms' spin on one S, three Te and one P, it has 1 S at 2.33 Å and 3 Te at 2.57 to 2.62 Å, where Si had 1 S at 2.18 Å and 3 Te at 2.53 Å. At a charge of −1, it has 1 S at 2.51 Å and 3 Te at 2.61 to 2.73 Å, where Si had 1 S at 2.18 Å and 3 Te at 2.53 Å."], "on_the_method": {"known_error": "Twenty donors' levels were 0.13 eV from measured ones on average, but the eight deeper than 0.1 eV were 0.3 off and the worst 1.2."}}, "run_times": {"this_property": ["Our DFT code, r²SCAN single point, 2 runs (8 atoms): 10 s (60 k-points) and 24 s (200 k-points) on 4 vCPUs (AMD EPYC).", "Our DFT code, r²SCAN single point with band energies, 2 runs (8 atoms, 60 k-points): 10 s (bands at 21 k-points) and 30 s (bands at 106 k-points) on 4 vCPUs (AMD EPYC).", "Our DFT code, HSE06 single point with band energies (8 atoms, 75 k-points, bands at 5 k-points): 2.0 min on 16 vCPUs (AMD EPYC).", "Our DFT code, r²SCAN single point with band energies (8 atoms, 100 k-points, bands at 4 k-points): 13 s on 4 vCPUs (AMD EPYC).", "Our DFT code, r²SCAN DFPT Γ-point phonons, permittivity and Born charges with their ground state (8 atoms, 120 k-points, further k-points of its own for the field's response): 71 s on 16 vCPUs (AMD EPYC).", "pydefect, finite-size charge corrections, 12 runs: 2 to 3 s each on 4 vCPUs (AMD EPYC), summing to 27 s.", "Its runs, timed or not, include those on the perfect crystal, and the semilocal search for the defect's structures."]}}